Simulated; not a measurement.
{"material": "VPt₃ on GaN(10-10)", "family": "contacts to nitride semiconductors", "design": {"semiconductor": "GaN", "face": "(10-10)", "contact": "VPt3"}, "name": "VPt₃ on GaN(10-10)", "semiconductor": "GaN", "semiconductor_face": "(10-10)", "contact": "VPt3", "contact_structure": "relaxed from COD 2311011", "contact_space_group": "I4/mmm", "spin": "none, so any magnetic order is left out", "terminating_element": null, "segregated_element": null, "method": "Periodic cells of alternating semiconductor and contact, each with two interfaces and its own orientation of the contact, which takes the strain. The learned potential PET-MAD chose each cell's endings and arrangement. Our DFT code then relaxed all but the semiconductor's middle in r²SCAN (PAW, 480 eV). A barrier joins r²SCAN's Fermi level to the bulk's HSE06 band edges through the electrostatic potential in that middle, with spin–orbit coupling in the valence edge. It and the interface energy are means of the cell's two interfaces. The interface energy is against the bulk semiconductor and the strained contact, whose strain energy is the learned potential's, at the chemical potentials given, and against the pure element for any added atoms. A relaxation has settled once its forces are under 0.12 eV/Å and the next step promises under 0.03 eV, or once they are under 0.35 eV/Å and two steps have gained under 0.03 eV.", "check_against_measurements": {"summary": "This method failed its comparison with measurements on such contacts. Against published electron barriers of 13 contacts on GaN and AlN, it was 1.16 eV off (root mean square), though studies of n-type and p-type layers differ by more than that among themselves. Within one study, the difference between two contacts was 1.00 eV off, which is worse than the 0.42 eV of predicting none. AlGaN₂, BN, most compounds and interface energies are unchecked. That comparison came before the search was made to favour stoichiometric faces, and a rerun of most of its cases was still worse than predicting none. The calculated gaps of GaN and AlN are 3.15 and 5.61 eV, against a measured 3.43 (Liu et al., MRS Proceedings) and 6.02 (Physical Review B 82, 075208, 2010). So these values are this method's, and aren't known to be a real contact's.", "properties": {}}, "notes": ["with one cell, the barrier is that of the arrangement found, and another search could give a different one", "every interface is clean and at 0 K; the search lets the outer 3 to 4 Å of each crystal mix, which for a reactive metal can take up most or all of the contact, as that may be only 11 Å thick", "the search is short and can miss the lowest arrangement, and the barriers have no image lowering or band bending", "the k-mesh is shifted to leave out the zone's centre, so states at a band's very edge aren't sampled; a negative barrier means that the Fermi level lies in the band, and its size is rough", "VASP supplied the band edges' small steps from the k-mesh to the true extrema, and the spin–orbit shift"], "electron_barrier_eV": 0.72, "hole_barrier_eV": 2.43, "hse06_band_gap_eV": 3.15, "interface_energy_J_per_m2": 1.41, "values_are": "means over the cells", "cells_without_a_result": 0, "barrier_standard_error_eV": 0.27, "barrier_standard_error_is": "from the 0.27 eV by which such a contact's cells usually scatter", "chemical_potentials_against_the_elements_eV": {"Ga": -0.65, "N": -0.65, "V": -0.98, "Pt": -0.33}, "cells": [{"contact_face": "(112)", "contact_strains_percent": [0.2, -5.0], "area_angstrom2": 49.7, "formula": "Ga51N50Pt34V12", "electron_barrier_eV": 0.72, "hole_barrier_eV": 2.43, "interface_energy_J_per_m2": 1.41, "rough_electron_barriers_at_the_semiconductors_upper_and_lower_faces_from_the_field_in_its_middle_eV": [0.87, 0.57], "k_mesh": [6, 4, 1], "largest_force_eV_per_angstrom": 0.087, "relaxation_settled": true, "thickest_mixed_layer_angstrom": 0.0, "contact_atoms": 46, "contact_atoms_over_3.6_angstrom_from_the_semiconductors": 31, "structure_from_the_learned_potential": {"lattice_angstrom": [[0.0, 5.194, 0.0], [-9.565, 0.0, 0.0], [-0.57, -1.643, 37.457]], "species": ["Pt", "V", "Pt", "Pt", "V", "Pt", "Pt", "Pt", "Pt", "Pt", "Pt", "Pt", "V", "V", "Ga", "Ga", "N", "N", "Ga", "N", "N", "Ga", "N", "Ga", "Ga", "N", "N", "N", "Ga", "Ga", "N", "Ga", "N", "N", "Ga", "Ga", "N", "Ga", "N", "N", "N", "Ga", "Ga", "Ga", "Ga", "N", "Ga", "N", "Ga", "N", "Ga", "N", "Ga", "N", "Ga", "N", "Ga", "N", "Ga", "N", "Ga", "N", "Ga", "N", "Ga", "N", "Ga", "N", "Ga", "N", "Ga", "N", "Ga", "N", "Ga", "N", "Ga", "N", "Ga", "N", "Ga", "N", "Ga", "N", "Ga", "N", "Ga", "N", "Ga", "N", "Ga", "N", "Ga", "Ga", "Ga", "N", "N", "N", "Ga", "Ga", "N", "N", "N", "Ga", "N", "N", "Ga", "Ga", "Ga", "N", "N", "N", "Ga", "Ga", "Ga", "Pt", "V", "V", "Pt", "Pt", "Pt", "Pt", "Pt", "Pt", "Pt", "Pt", "Pt", "Pt", "Pt", "V", "V", "V", "V", "Pt", "Pt", "Pt", "Pt", "Pt", "Pt", "V", "V", "Pt", "Pt", "Pt", "Pt", "Pt", "Pt"], "cartesian_positions_angstrom": [[-9.135, 3.749, -16.152], [-1.95, 2.342, -15.914], [-4.384, 3.734, -16.036], [-6.804, 5.022, -15.943], [-6.789, 2.375, -15.851], [-2.006, 4.968, -15.409], [-9.225, 1.17, -15.409], [-4.407, 1.123, -15.251], [-6.184, 3.67, -13.692], [-3.226, 3.19, -13.696], [-0.205, 3.314, -13.66], [-6.627, 1.044, -13.538], [-9.543, 0.503, -12.983], [-3.206, 0.516, -12.966], [-7.964, 2.856, -12.109], [-4.849, 2.566, -11.952], [-8.132, 0.719, -11.943], [-1.567, 0.671, -11.954], [-1.671, 2.709, -11.887], [-4.432, 0.603, -11.779], [-7.961, 3.25, -10.183], [-7.967, 5.205, -10.126], [-4.793, 3.19, -10.109], [-1.598, 5.198, -10.086], [-4.77, 5.132, -10.028], [-1.615, 3.247, -10.064], [-6.381, 0.625, -9.21], [-9.56, 0.641, -9.204], [-6.399, 2.58, -9.208], [-9.544, 2.597, -9.218], [-3.174, 0.617, -9.149], [-3.204, 2.565, -9.159], [-6.385, 3.226, -7.378], [-9.559, 3.234, -7.382], [-6.384, 5.183, -7.344], [-9.562, 5.191, -7.349], [-3.194, 3.226, -7.343], [-3.178, 5.179, -7.308], [-7.972, 0.638, -6.443], [-4.79, 0.632, -6.439], [-1.583, 0.636, -6.43], [-7.974, 2.594, -6.435], [-1.586, 2.592, -6.434], [-4.793, 2.588, -6.429], [-4.785, -0.001, -4.588], [-4.786, 3.237, -4.604], [-1.591, -0.001, -4.585], [-1.593, 3.237, -4.606], [-7.971, 0.001, -4.592], [-7.972, 3.238, -4.608], [-6.377, 2.599, -3.682], [-6.377, 0.642, -3.682], [-3.188, 2.599, -3.682], [-3.188, 0.642, -3.682], [0.0, 2.599, -3.682], [0.0, 0.642, -3.682], [-3.188, 0.002, -1.841], [-3.188, 3.239, -1.841], [0.0, 0.002, -1.841], [0.0, 3.239, -1.841], [-6.377, 0.002, -1.841], [-6.377, 3.239, -1.841], [-4.783, 2.599, -0.92], [-4.783, 0.642, -0.92], [-1.594, 2.599, -0.92], [-1.594, 0.642, -0.92], [-7.971, 2.599, -0.92], [-7.971, 0.642, -0.92], [-1.594, 0.002, 0.92], [-1.594, 3.239, 0.92], [-7.971, 0.002, 0.92], [-7.971, 3.239, 0.92], [-4.783, 0.002, 0.92], [-4.783, 3.239, 0.92], [-3.188, 2.599, 1.841], [-3.188, 0.642, 1.841], [0.0, 2.599, 1.841], [0.0, 0.642, 1.841], [-6.377, 2.599, 1.841], [-6.377, 0.642, 1.841], [0.0, 0.002, 3.682], [0.0, 3.239, 3.682], [-6.377, 0.002, 3.682], [-6.377, 3.239, 3.682], [-3.188, 0.002, 3.682], [-3.188, 3.239, 3.682], [-1.593, 2.594, 4.576], [-1.595, 0.639, 4.605], [-7.968, 2.602, 4.589], [-7.974, 0.643, 4.622], [-4.785, 2.602, 4.586], [-4.781, 0.644, 4.619], [-1.594, 5.176, 6.425], [-4.782, 5.203, 6.453], [-7.972, 5.2, 6.458], [-1.592, 3.227, 6.411], [-4.788, 3.248, 6.427], [-7.964, 3.245, 6.432], [-3.189, 2.586, 7.299], [0.003, 2.581, 7.308], [-3.164, 0.635, 7.386], [-0.026, 0.629, 7.391], [-6.376, 0.674, 7.394], [-6.373, 2.633, 7.351], [-3.205, 3.237, 9.092], [-9.548, 3.224, 9.106], [-3.121, 5.192, 9.224], [-0.088, 5.18, 9.225], [-6.364, 5.279, 9.238], [-6.368, 3.335, 9.197], [-8.011, 0.75, 10.075], [-4.738, 0.766, 10.094], [-4.772, 2.789, 10.16], [-7.961, 2.783, 10.148], [-1.606, 2.855, 10.118], [-1.609, -0.026, 11.256], [-8.511, 0.709, 11.819], [-4.272, 0.769, 11.884], [-3.907, 3.493, 12.413], [-8.745, 3.498, 12.422], [-1.503, 2.379, 12.483], [-6.431, 2.056, 12.533], [-6.349, 4.646, 12.592], [-2.525, 0.379, 13.945], [-4.724, 1.891, 14.691], [-0.176, 4.483, 14.778], [-0.158, 1.869, 14.75], [-7.242, 0.672, 14.775], [-4.836, 4.495, 14.88], [-7.303, 3.238, 14.763], [-2.456, 3.133, 14.819], [-0.935, 0.574, 17.045], [-5.7, 0.59, 16.983], [-5.686, 3.149, 17.012], [-0.925, 3.187, 17.053], [-3.299, 1.843, 16.991], [-8.116, 1.897, 17.018], [-3.272, 4.478, 17.062], [-8.093, 4.501, 16.973], [-8.871, 3.213, 19.215], [-4.141, 3.136, 19.236], [-4.135, 0.459, 19.476], [-8.94, 0.518, 19.327], [-1.742, 4.401, 19.469], [-6.501, 4.505, 19.237], [-1.818, 1.824, 19.261], [-6.542, 1.897, 19.276]]}, "structure_relaxed_in_r2scan": {"lattice_angstrom": [[0.0, 5.194, 0.0], [-9.565, 0.0, 0.0], [-0.498, -1.673, 37.399]], "species": ["Pt", "V", "Pt", "Pt", "V", "Pt", "Pt", "Pt", "Pt", "Pt", "Pt", "Pt", "V", "V", "Ga", "Ga", "N", "N", "Ga", "N", "N", "Ga", "N", "Ga", "Ga", "N", "N", "N", "Ga", "Ga", "N", "Ga", "N", "N", "Ga", "Ga", "N", "Ga", "N", "N", "N", "Ga", "Ga", "Ga", "Ga", "N", "Ga", "N", "Ga", "N", "Ga", "N", "Ga", "N", "Ga", "N", "Ga", "N", "Ga", "N", "Ga", "N", "Ga", "N", "Ga", "N", "Ga", "N", "Ga", "N", "Ga", "N", "Ga", "N", "Ga", "N", "Ga", "N", "Ga", "N", "Ga", "N", "Ga", "N", "Ga", "N", "Ga", "N", "Ga", "N", "Ga", "N", "Ga", "Ga", "Ga", "N", "N", "N", "Ga", "Ga", "N", "N", "N", "Ga", "N", "N", "Ga", "Ga", "Ga", "N", "N", "N", "Ga", "Ga", "Ga", "Pt", "V", "V", "Pt", "Pt", "Pt", "Pt", "Pt", "Pt", "Pt", "Pt", "Pt", "Pt", "Pt", "V", "V", "V", "V", "Pt", "Pt", "Pt", "Pt", "Pt", "Pt", "V", "V", "Pt", "Pt", "Pt", "Pt", "Pt", "Pt"], "cartesian_positions_angstrom": [[-9.24, 3.774, -16.126], [-1.993, 2.364, -15.943], [-4.454, 3.737, -16.007], [-6.884, 5.038, -15.945], [-6.85, 2.409, -15.82], [-2.068, 4.982, -15.461], [-9.299, 1.187, -15.386], [-4.427, 1.114, -15.21], [-6.268, 3.718, -13.655], [-3.261, 3.241, -13.703], [-0.079, 3.346, -13.627], [-6.638, 1.083, -13.539], [-9.523, 0.499, -12.983], [-3.204, 0.559, -12.972], [-7.944, 2.821, -12.025], [-4.865, 2.578, -11.973], [-8.119, 0.728, -11.924], [-1.556, 0.675, -11.965], [-1.658, 2.733, -11.943], [-4.422, 0.613, -11.781], [-7.955, 3.262, -10.128], [-7.965, 5.212, -10.12], [-4.79, 3.2, -10.109], [-1.592, 5.204, -10.11], [-4.757, 5.136, -10.042], [-1.609, 3.251, -10.088], [-6.369, 0.633, -9.206], [-9.559, 0.65, -9.199], [-6.382, 2.586, -9.197], [-9.558, 2.603, -9.217], [-3.164, 0.625, -9.152], [-3.194, 2.573, -9.181], [-6.377, 3.231, -7.36], [-9.561, 3.237, -7.371], [-6.378, 5.186, -7.352], [-9.562, 5.193, -7.358], [-3.189, 3.229, -7.348], [-3.173, 5.182, -7.325], [-7.968, 0.639, -6.442], [-4.782, 0.634, -6.438], [-1.58, 0.638, -6.427], [-7.972, 2.596, -6.439], [-1.587, 2.593, -6.438], [-4.784, 2.59, -6.433], [-4.784, -0.001, -4.594], [-4.784, 3.237, -4.6], [-1.591, -0.001, -4.59], [-1.593, 3.238, -4.602], [-7.971, 0.001, -4.597], [-7.972, 3.238, -4.604], [-6.377, 2.599, -3.682], [-6.377, 0.642, -3.682], [-3.188, 2.599, -3.682], [-3.188, 0.642, -3.682], [0.0, 2.599, -3.682], [0.0, 0.642, -3.682], [-3.188, 0.002, -1.841], [-3.188, 3.239, -1.841], [0.0, 0.002, -1.841], [0.0, 3.239, -1.841], [-6.377, 0.002, -1.841], [-6.377, 3.239, -1.841], [-4.783, 2.599, -0.92], [-4.783, 0.642, -0.92], [-1.594, 2.599, -0.92], [-1.594, 0.642, -0.92], [-7.971, 2.599, -0.92], [-7.971, 0.642, -0.92], [-1.594, 0.002, 0.92], [-1.594, 3.239, 0.92], [-7.971, 0.002, 0.92], [-7.971, 3.239, 0.92], [-4.783, 0.002, 0.92], [-4.783, 3.239, 0.92], [-3.188, 2.599, 1.841], [-3.188, 0.642, 1.841], [0.0, 2.599, 1.841], [0.0, 0.642, 1.841], [-6.377, 2.599, 1.841], [-6.377, 0.642, 1.841], [0.0, 0.002, 3.682], [0.0, 3.239, 3.682], [-6.377, 0.002, 3.682], [-6.377, 3.239, 3.682], [-3.188, 0.002, 3.682], [-3.188, 3.239, 3.682], [-1.594, 2.593, 4.584], [-1.595, 0.638, 4.6], [-7.968, 2.599, 4.596], [-7.974, 0.641, 4.619], [-4.787, 2.6, 4.593], [-4.78, 0.642, 4.615], [-1.597, 5.178, 6.436], [-4.781, 5.199, 6.464], [-7.978, 5.198, 6.472], [-1.595, 3.229, 6.409], [-4.792, 3.246, 6.422], [-7.964, 3.244, 6.427], [-3.194, 2.585, 7.31], [0.002, 2.581, 7.315], [-3.168, 0.634, 7.391], [-0.029, 0.63, 7.393], [-6.376, 0.672, 7.389], [-6.376, 2.629, 7.362], [-3.221, 3.237, 9.096], [-9.543, 3.228, 9.101], [-3.129, 5.192, 9.25], [-0.109, 5.184, 9.254], [-6.366, 5.272, 9.244], [-6.37, 3.328, 9.196], [-8.024, 0.738, 10.064], [-4.739, 0.748, 10.113], [-4.78, 2.758, 10.177], [-7.967, 2.768, 10.16], [-1.607, 2.875, 10.124], [-1.632, -0.056, 11.287], [-8.492, 0.708, 11.839], [-4.259, 0.764, 11.945], [-3.887, 3.505, 12.416], [-8.734, 3.485, 12.429], [-1.496, 2.36, 12.464], [-6.408, 2.077, 12.488], [-6.356, 4.668, 12.557], [-2.49, 0.359, 13.942], [-4.666, 1.899, 14.614], [-0.13, 4.516, 14.766], [-0.135, 1.9, 14.721], [-7.187, 0.717, 14.791], [-4.862, 4.506, 14.84], [-7.333, 3.259, 14.714], [-2.419, 3.13, 14.786], [-0.943, 0.577, 16.994], [-5.674, 0.595, 16.98], [-5.681, 3.149, 16.964], [-0.922, 3.184, 17.006], [-3.309, 1.862, 16.959], [-8.114, 1.915, 17.017], [-3.266, 4.5, 17.001], [-8.088, 4.516, 16.951], [-8.868, 3.214, 19.202], [-4.146, 3.144, 19.18], [-4.145, 0.428, 19.459], [-8.936, 0.523, 19.322], [-1.724, 4.418, 19.403], [-6.515, 4.509, 19.184], [-1.841, 1.842, 19.224], [-6.532, 1.899, 19.252]]}}], "notes_on_the_results": {"known_limit": "This design's search didn't favour stoichiometric faces.", "notes": ["the chemical potentials given are in the middle of the range that the two crystals allow; the search could add or remove atoms at those, as if from a reservoir, and the interface energy includes what that gained; had the two crystals been their only source, with pure elements left over, the same cells would give about 1.6 J/m², or less if those elements reacted in turn"]}, "run_times": ["structure search with the learned potential PET-MAD (147 atoms): 998 s on 16 vCPUs (AMD EPYC).", "r²SCAN relaxation in our DFT code (147 atoms): 266 s on 16 vCPUs (AMD EPYC).", "r²SCAN single point in our DFT code (147 atoms): 1,436 s on 16 vCPUs (AMD EPYC)."]}